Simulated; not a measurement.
{"formula": "CuH8C10O4F6", "space_group": "P-1", "property": "effective masses", "method": {"name": "r²SCAN+rVV10 without spin–orbit coupling or phonons, as the bare bands' conductivity masses, averaged over each edge's carriers at 300 K", "program": "The DFT code and BoltzTraP2 26.3.1"}, "notes": ["A carrier's mass is the harmonic mean over directions.", "The distance to the next band is the least at one k-point, among the states within 0.1 eV of the edge.", "A density-of-states mass is that of one band with both spins which would hold as many carriers.", "The moments are held in their order, which a real crystal may have lost at 300 K. Another order, even of nearly the same energy, can halve or double a heavy mass.", "Values are capped at 50 mₑ. A heavier mass is only rough, and the interpolation's noise can make it far too light.", "Coordinates of k are in the reciprocal axes of the conventional cell.", "The remaining notes are on the crystal's structure and ground state.", "r²SCAN binds monovalent Cu in oxides too weakly against divalent Cu and the metal, by about 0.1 eV for each Cu atom in our test against measurement. So it makes Cu₂O unstable against CuO and Cu, though the real one is stable.", "Without a U, the gap in r²SCAN+rVV10 of a compound with moments on an open d shell can be several times too narrow.", "r²SCAN+rVV10 can choose the wrong magnetic order, or give one to a crystal that really has none."], "caution": "Some of these results are doubtful; see the notes after them.", "values": {"electron_mass_mₑ": "over 50", "electron_masses_by_direction_mₑ": {"at 18° from [1−10]": "over 50", "at 23° from [111]": "over 50", "at 15° from [10−1]": "over 50"}, "electron_density_of_states_mass_mₑ": 19, "effective_density_of_conduction_states_at_300_K_per_cm3": 2.1e+21, "conduction_bottom_at": "zone-boundary point k = (0.5, −0.5, 0)", "distance_to_the_next_conduction_band_of_its_spin_eV": 0.88, "distance_to_the_conduction_bottom_of_the_other_spin_eV": 0.87, "hole_mass_mₑ": 47, "hole_masses_by_direction_mₑ": {"at 18° from [1−11]": 28, "at 16° from [111]": 38, "at 16° from [10−1]": "over 50"}, "hole_density_of_states_mass_mₑ": 14, "effective_density_of_valence_states_at_300_K_per_cm3": 1.3e+21, "valence_top_at": "zone-boundary point k = (0.5, 0, −0.5)", "distance_to_the_next_valence_band_of_its_spin_eV": 0.49, "distance_to_the_valence_top_of_the_other_spin_eV": 0.33}, "structure": {"cell": {"a": 4.582, "b": 7.909, "c": 8.485, "alpha": 92.3, "beta": 100.39, "gamma": 106.97}, "sites": [["Cu", "1a", 0, 0, 0], ["H", "2i", 0.2339, 0.067, 0.6567], ["H", "2i", 0.2518, 0.5161, 0.1056], ["H", "2i", 0.3552, 0.3651, 0.8969], ["H", "2i", 0.5272, 0.6057, 0.2886], ["C", "2i", 0.2555, 0.7323, 0.6265], ["C", "2i", 0.3774, 0.7982, 0.1536], ["C", "2i", 0.4238, 0.0507, 0.7441], ["C", "2i", 0.4508, 0.627, 0.164], ["C", "2i", 0.473, 0.8866, 0.747], ["O", "2i", 0.1411, 0.7998, 0.0505], ["O", "2i", 0.3191, 0.1597, 0.161], ["F", "2i", 0.0578, 0.783, 0.5151], ["F", "2i", 0.0854, 0.6062, 0.702], ["F", "2i", 0.4225, 0.6571, 0.5479]], "relaxed_in": "r²SCAN+rVV10", "starting_structure": "a measured one from the Crystallography Open Database"}, "ground_state": {"method": "r²SCAN+rVV10", "program": "dft", "energy_above_hull_meV_per_atom": 260, "magnetic_order": "ferromagnetic", "kind_of_order_is_decided_in_this_method": false}, "notes_on_the_results": {"notes": ["Electrons, whose edge lies at the zone-boundary point k = (0.5, −0.5, 0): 70 mₑ at 18° from [1−10], 130 at 23° from [111] and 5000 at 15° from [10−1], with a harmonic mean of 140. Their density-of-states mass, that of one band with both spins which would hold as many carriers as all their valleys do, is 19.1 mₑ. At the edge's own wavevector, the next band of its spin lies 0.99 eV higher. Among the states within 0.1 eV of the edge, that vertical distance falls to about 0.88 eV. The other spin's edge lies about 0.87 eV higher.", "Holes, whose edge lies at the zone-boundary point k = (0.5, 0, −0.5): 27.8 mₑ at 18° from [1−11], 37.9 at 16° from [111] and 1100 at 16° from [10−1], with a harmonic mean of 47.4. Their density-of-states mass, that of one band with both spins which would hold as many carriers as all their valleys do, is 14.1 mₑ. At the edge's own wavevector, the next band of its spin lies 0.59 eV lower. Among the states within 0.1 eV of the edge, that vertical distance falls to about 0.49 eV. The other spin's edge lies about 0.33 eV lower.", "HSE06 puts the valence top at zone-boundary point k = (0.5, 0, 0), so the holes' masses may differ from these.", "The gap of these bands, 1.76 eV, is well under HSE06's, 3.86, but HSE06 can overstate the gaps of such compounds, so either may be the nearer.", "The remaining notes are on the crystal's structure and ground state.", "Its volume ends 8% smaller than in the measured structure from which it began. The calculation leaves out thermal and zero-point expansion.", "The magnetic order is undecided, since the lowest states are too close to rank with confidence."], "on_the_method": {"known_error": "We have no test on magnets or on crystals of molecules or on bands as narrow as its electrons' and holes', whose masses depend strongly on the functional, and whose real carriers often hop as small polarons."}}, "run_times": {"this_property": ["r²SCAN+rVV10 single point with band energies, 5 runs (29 atoms, 160 k-points, spin-polarised): from 19 s (bands at 2 k-points) to 45 s (bands at 320 k-points) on 16 vCPUs (AMD EPYC), summing to 2.7 min.", "BoltzTraP2, band interpolation and Boltzmann transport (29 atoms, 3 bands, 186 irreducible k-points): 4 s on 4 vCPUs (AMD EPYC).", "Together these used 43 vCPU-minutes."]}}